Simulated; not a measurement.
{"formula": "TlCr5Se8", "space_group": "Cm", "property": "relaxed structure and ground state", "method": {"name": "MS2", "program": "VASP 6.6.1", "in_general": "The crystal is relaxed with density functional theory in VASP, a plane-wave PAW code, using MS2, a meta-GGA functional, with spin. DFT starts from a learned potential's guess (PET-MAD or PET-OMat) where that lies near the starting structure, and from the starting structure too where the guess goes far. A few collinear magnetic orders are tried wherever a moment survives, and the relaxation keeps the starting symmetry unless such an order lowers it. All this is at 0 K, for perfectly ordered crystals, without zero-point energy, spin–orbit coupling, a Hubbard U or long-range dispersion forces. VASP gives the energies, forces and stresses, and our own optimiser moves the atoms and the cell, with the stress corrected for the finite cutoff. In our tests, runs on one structure settled in states up to 0.17 eV per atom apart, and volumes were up to 8% too small.", "caveats": ["Spin–orbit coupling, which is left out, may narrow this gap. In our tests on 202 insulators with thallium, pooled over methods from PBE and r²SCAN to hybrids and G₀W₀, it took 0.15 eV off the gap in the median, and up to 1.0."]}, "structure": {"cell": {"a": 18.758, "b": 3.638, "c": 8.926, "beta": 105.08}, "sites": [["Tl", "2a", 0, 0, 0], ["Cr", "2a", 0.1508, 0, 0.4804], ["Cr", "2a", 0.1968, 0, 0.8309], ["Cr", "2a", 0.4891, 0, 0.4974], ["Cr", "2a", 0.7859, 0, 0.1619], ["Cr", "2a", 0.836, 0, 0.5157], ["Se", "2a", 0.0654, 0, 0.6538], ["Se", "2a", 0.2536, 0, 0.3415], ["Se", "2a", 0.323, 0, 0.007], ["Se", "2a", 0.4069, 0, 0.6784], ["Se", "2a", 0.5768, 0, 0.3239], ["Se", "2a", 0.6592, 0, 0.9861], ["Se", "2a", 0.7322, 0, 0.655], ["Se", "2a", 0.9177, 0, 0.334]], "relaxed_in": "MS2", "starting_structure": "a measured one from the Crystallography Open Database", "before_relaxation": {"space_group": "C2/m", "cell": {"a": 18.699, "b": 3.594, "c": 8.942, "beta": 104.7}, "sites": [["Tl", "2a", 0, 0, 0], ["Cr", "2d", 0, 0.5, 0.5], ["Cr", "4i", 0.1571, 0, 0.4819], ["Cr", "4i", 0.2046, 0, 0.8336], ["Se", "4i", 0.0738, 0, 0.6613], ["Se", "4i", 0.2604, 0, 0.3425], ["Se", "4i", 0.3319, 0, 0.007], ["Se", "4i", 0.415, 0, 0.6789]]}}, "values": {"volume_Å3_per_atom": 21.01, "density_g_per_cm3": 6.19, "formation_energy_eV_per_atom": -0.739, "band_gap_eV": 1.08, "least_direct_gap_eV": 1.25, "magnetic_order": "ferrimagnetic", "net_spin_moment_μB_per_formula_unit": 3.0, "largest_atomic_spin_moment_μB": 2.7}, "measured": ["Measured at an unlisted temperature, in space group C2/m: a = 18.699 Å, b = 3.594 Å, c = 8.942 Å and β = 104.70° (Klepp and Boller, Journal of Solid State Chemistry 48, 388, 1983; COD 1536714). The relaxed volume is 1.2% larger. The relaxed crystal is less symmetric than the measured one: its cell's shape differs by strains of up to 0.8%, and its atoms are displaced by up to 0.14 Å."], "notes_on_the_results": {"notes": ["Relaxed TlCr₅Se₈: space group Cm, 14 atoms in the primitive cell, 21.01 Å³ per atom, 6.19 g/cm³", "The crystal began in space group C2/m with 14 atoms in the primitive cell, and lost some of that symmetry.", "Neighbours: Tl has 10 Se at 3.40 to 3.80 Å and 2 Tl at 3.64 Å. Cr1, Cr2, Cr4 and Cr5 have 6 Se at 2.48 to 2.62 Å and 1 Cr at 3.02 to 3.05 Å [CrSe₆ octahedron, angles 83 to 96°]. Cr3 has 6 Se at 2.49 to 2.53 Å [CrSe₆ octahedron, angles 86 to 94°]. Se1 and Se8 have 4 Cr at 2.49 to 2.56 Å and 1 Tl at 3.61 to 3.70 Å. Se2 and Se7 have 5 Cr at 2.55 to 2.62 Å. Se3, Se4, Se5 and Se6 have 3 Cr at 2.48 to 2.53 Å and 2 Tl at 3.40 to 3.80 Å.", "Formation energy: −0.739 eV per atom, from hcp Tl (space group P6_3/mmc), antiferromagnetic bcc Cr (space group Im-3m) and trigonal Se (space group P3_121).", "Magnetism: undecided, since the lowest states are too close to rank with confidence. One has opposed spins and no net moment, and the results here are for another, which is ferrimagnetic, with a net moment of 3.00 μB per formula unit (μ₀M = 0.119 T). Spins are opposed in all of the Cr1–Cr2 pairs at 3.02 Å and in all of the Cr4–Cr5 pairs at 3.05 Å. The moments within atomic spheres, whose radii are about 0.4 of each atom's shortest bond and so grow with it, are Cr3 2.66, Cr1 2.70, Cr5 −2.64, Cr2 −2.63, Cr4 2.65, Se5 −0.06 μB.", "This is the lowest state found from 31 collinear starts. On the structure relaxed from parallel spins, rougher runs with fewer k-points give the states these energies in meV per Cr, by the share of Cr–Cr pairs that are opposed: this order (all at 3.13 Å, 2/3 at 3.54 Å, all at 3.85 Å, half at 4.60 Å and all at 4.81 Å), −12.0; all at 3.13 Å, 2/3 at 3.54 Å, all at 3.85 Å, none at 4.60 Å and all at 4.81 Å, −11.6; all at 3.13 Å, 2/3 at 3.54 Å, none at 3.85 Å, none at 4.60 Å and all at 4.81 Å, −10.4; all at 3.13 Å, none at 3.54 Å, all at 3.85 Å, all at 4.60 Å and all at 4.81 Å, −10.2; parallel, 0. With each relaxed and with the full k-points, this state lies 21 meV per Cr below parallel spins. The gap depends on the order: in MS2 and on the same k-points, the other state, with opposed spins and no net moment, has a gap that is 0.18 eV narrower. The list leaves out further states, from −10.0 up.", "Band gap (MS2): 1.08 eV, from the top of the valence bands at the zone-boundary point k = (0, 0, 0.5) in the minority spin to the bottom of the conduction bands at a point near k = (0.92, 0.47, −0.46) in the other. The least direct gap within one spin is 1.25 eV, at Γ. Spin–orbit coupling, which is left out, may narrow this gap. In our tests on 202 insulators with thallium, pooled over methods from PBE and r²SCAN to hybrids and G₀W₀, it took 0.15 eV off the gap in the median, and up to 1.0. Here k is in the reciprocal axes of the conventional cell."]}, "run_times": {"this_calculation": ["VASP, MS2 single point, 18 runs (14 atoms, light settings): from 4.0 min (15 k-points, spin-polarised) to 8.4 min (24 k-points, spin-polarised) on 4 vCPUs, summing to 1.7 h.", "VASP, MS2 single point, 20 runs (28 atoms, spin-polarised, light settings): from 8.5 min (10 k-points) to 14 min (12 k-points) on 16 vCPUs, summing to 3.9 h.", "The learned potential PET-OMat, finite-difference Hessian to precondition DFT's relaxation, 12 runs: from 7 s (14 atoms) to 14 s (28 atoms) on 4 vCPUs, summing to 2.1 min.", "VASP, MS2 relaxation, 4 runs (14 atoms, spin-polarised): from 22 min (25 k-points, 5 steps) to 26 min (25 k-points, 6 steps) on 16 vCPUs (AMD EPYC), summing to 98 min.", "VASP, MS2 relaxation, 8 runs (spin-polarised): from 19 min (14 atoms, 80 k-points, 3 steps) to 95 min (28 atoms, 40 k-points, 3 steps) on 32 vCPUs (AMD EPYC), summing to 6.3 h.", "VASP, MS2 single point with band energies (14 atoms, 80 k-points, bands at 88 k-points, spin-polarised): 39 min on 16 vCPUs (AMD EPYC).", "Together these used 308 vCPU-hours."]}}